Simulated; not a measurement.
{"formula": "AgGa2Al6", "space_group": "C2/c", "property": "relaxed structure and formation energy", "method": {"name": "r²SCAN", "program": "dft", "known_error": "On alloys and other crystals with few anions or none in our tests, it missed measured formation enthalpies by 0.05 eV per atom and volumes by 1.5% on average. Its competing phases and elements may have used any of our builds. Put on one zero, their energies agreed within 0.13 meV per atom in nine of ten, but about one magnetic run in fifty ended in another state."}, "notes": ["The hull is built from a list of measured and predicted phases of these elements, in the same method. Most of those were relaxed by a learned potential and then loosely by DFT, which in a few left the potential's cell as it was.", "In our tests the cohesive energies of 22 transition metals missed by 0.4 eV per atom on average, and a compound carries its elements' errors in proportion.", "The states at the Fermi level are averaged over about 0.1 eV.", "A label such as Al1 counts that element's sites, in the structure's order.", "The formation energy is relative to fcc Ag, α-Ga and fcc Al.", "Our list of phases has no other structure of this formula, so none was compared."], "values": {"formation_energy_eV_per_atom": 0.131, "energy_above_hull_meV_per_atom": 140, "cohesive_energy_eV_per_atom": 3.21, "band_gap_eV": 0.0, "states_at_fermi_level_per_eV_per_atom": 0.36, "unenhanced_sommerfeld_coefficient_mJ_per_K2_per_mol_of_atoms": 0.86, "density_g_per_cm3": 4.28, "volume_Å3_per_atom": 17.65, "magnetic_order": "none", "dimensions_of_bonding": 3, "is_polar": false, "nearest_neighbours_Å": {"Ag–Al": 2.6, "Ga–Ga": 2.64, "Ga–Al": 2.68}, "neighbours": {"Ag": "8 Al at 2.60 to 2.96 Å", "Ga": "1 Ga at 2.64 Å and 8 Al at 2.68 to 3.05 Å", "Al1": "3 Ga (1 at 2.68, 1 at 2.75 and 1 at 2.95 Å), 6 Al at 2.69 to 2.98 Å and 1 Ag at 2.85 Å", "Al2": "2 Ag at 2.60 and 2.96 Å, 5 Al at 2.69 to 3.03 Å and 2 Ga at 2.71 Å", "Al3": "1 Ag at 2.63 Å, 7 Al at 2.69 to 3.03 Å and 3 Ga (1 at 2.70, 1 at 2.81 and 1 at 3.05 Å)"}, "shortest_distances_of_other_pairs_Å": {"Ag–Ga": 3.59, "Ag–Ag": 3.96}, "lowest_mixture_of_other_formulas": [{"formula": "Al", "share_of_atoms": 0.556}, {"formula": "AgAl", "space_group": "Pmmn", "share_of_atoms": 0.222, "formation_energy_eV_per_atom": -0.043, "structure_is_from": "Alexandria"}, {"formula": "Ga", "share_of_atoms": 0.222}], "energy_above_that_mixture_meV_per_atom": 140}, "structure": {"cell": {"a": 9.587, "b": 10.332, "c": 6.507, "beta": 99.57}, "sites": [["Ag", "4e", 0, 0.1095, 0.25], ["Ga", "8f", 0.1339, 0.4327, 0.3398], ["Al", "8f", 0.0519, 0.3072, 0.9659], ["Al", "8f", 0.1682, 0.0748, 0.9119], ["Al", "8f", 0.2367, 0.3077, 0.697]], "relaxed_in": "r²SCAN", "before_relaxation": {"source": "a calculated one from the Alexandria database", "space_group": "C2/c", "cell": {"a": 10.133, "b": 10.273, "c": 6.306, "beta": 99.74}, "sites": [["Ag", "4e", 0, 0.1233, 0.25], ["Ga", "8f", 0.1501, 0.4498, 0.3462], ["Al", "8f", 0.0399, 0.3229, 0.972], ["Al", "8f", 0.1393, 0.0846, 0.8876], ["Al", "8f", 0.2395, 0.3035, 0.7091]]}}, "notes_on_the_results": {"notes": ["DFT reaches this structure both by itself and after a learned potential has taken the relaxation's first steps. No distortion of lower symmetry was looked for, except any that an order of spins or orbitals brings, so the crystal may be unstable against one.", "No moments survive from a start with parallel spins."]}, "run_times": {"relaxation_and_ground_state": ["The learned potential PET-MAD, first guess at the structure, which DFT may not use (18 atoms): 12 s on 4 vCPUs (Intel Xeon).", "r²SCAN single point, 2 runs (18 atoms, 36 k-points, spin-polarised): 26 s each on 4 vCPUs (Intel Xeon).", "r²SCAN single point, 3 runs (18 atoms): from 4 s (120 k-points, light settings) to 21 s (288 k-points) on 16 vCPUs, summing to 39 s.", "r²SCAN relaxation, 4 runs (18 atoms): from 12 s (48 k-points, 6 steps) to 1.7 min (288 k-points, 8 steps) on 16 vCPUs, summing to 2.6 min.", "r²SCAN single point with band energies (18 atoms, 144 k-points, bands at 186 k-points): 34 s on 16 vCPUs (Intel Xeon).", "Together these used 66 vCPU-minutes."]}}